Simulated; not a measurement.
{"fragment": "Cl", "formula": "Cl", "covered_by": "N*, 8 in the cell, or 7.1 a nm²", "face": "Mo(110)", "about": "Part of a network of reactions for the thermal atomic layer deposition of Mo on itself. The slab was cut from the crystal at rev-vdW-DF2's lattice (a = 3.149 Å), and is 6.7 Å thick, with its lowest 50% of atoms held. In rev-vdW-DF2's tests of this slab with Cl, CO and an adatom, a finer k-mesh than the energies' moved an energy of adsorption by up to 0.03 eV (1.5%), a wider cell (where the site was the same) by 0.02 eV (0.8%), and more held layers by 0.02 eV (0.9%), where the percentages are of those energies' mean size. ", "method": "Plane-wave PAW DFT in our DFT code. rev-vdW-DF2 made the structures and vibrations, from starts that learned potentials proposed, and r²SCAN+rVV10, optB88-vdW and RPBE are single points on those structures. optB88-vdW is close kin to rev-vdW-DF2, so their agreement shows little. RPBE has no dispersion, so it binds large fragments too weakly, to the slab and to each other. A star marks what is adsorbed. Energies are electronic, with no zero-point energy unless they say so. PET-MAD ran with D3 dispersion. The slab is Mo64, with its lowest 32 atoms held, in a cell of 1.12 nm² by 22.5 Å, with a dipole correction. Its k-mesh is 2×2 shifted for structures and 3×3 for energies, which are extrapolated from a Gaussian smearing of 0.2 eV. Each energy had a search for lower electronic states. rev-vdW-DF2's also tested for a magnet, and the other methods have spin only where it found one. In a bond or a structure the slab's atoms are marked (s) and the layer's (l), and z is from the slab's highest atom under the layer alone. Atoms count as bonded within 1.22 times the sum of their covalent radii plus 0.1 Å, and hollows of different stacking aren't told apart. Wavenumbers are with the slab held still, so by the reduced mass the stretch of a bond to one of its atoms is too low, by up to about half where that atom is much the lighter. The layer is held still too, so the stretch of a heavy atom's bond to one of its light atoms can be several times too low. The layer's copies are spectators, and whatever the equation names is added to them. Every structure has that same count, which stay whole on the slab but are arranged anew, and its energy is taken against the layer alone, as its own search arranged it, which needn't be the lowest way. What is added can squeeze the spectators into the rest of a small cell, which can cost more than on a wide face at this coverage. Only a metal atom that is added, bare or in a complex, may bond to spectators, and not if one of its ligands is their like. Any other bond to one counts as another species, and so as another step. Whether such a layer would form, or last at a process's temperature, isn't tested here.", "the_layer_alone_in_rev-vdW-DF2": {"copies_by_their_bonds": {"N to 3 Mo": 6, "N to 4 Mo": 2}}, "known_errors": ["Against 9 binding energies of H, O and small molecules on Ru, Rh and Ir, derived from measurements, the mean absolute error was 0.33 eV (29% of the mean size) in rev-vdW-DF2, 0.49 (43%) in r²SCAN+rVV10, 0.33 (29%) in optB88-vdW and 0.29 (25%) in RPBE. In rev-vdW-DF2, all of them were too strong. RPBE's error is mostly that of NH₃ and two alkanes, which it binds too weakly or not at all. In rev-vdW-DF2, 7 differences between them of over 0.2 eV (0.61 on average) were 25% off, and 100% had the right sign. So rev-vdW-DF2 missed our pass mark (0.2 eV and 25%, with differences under 50% off and 85% right in sign). Trends between faces are barely tested. No measured case had a halogen, a precursor or a large ligand, or was on Mo or a compound.", "That check is of clean faces. Among spectators only two values were checked, water's binding among O on Ru and CO's barrier to burning among O on Rh (with 0.44 of a layer, against the measured 0.5), and the mean absolute error was 0.18 eV (20% of the mean size) in rev-vdW-DF2, 0.33 (37%) in r²SCAN+rVV10, 0.18 (21%) in optB88-vdW and 0.27 (30%) in RPBE. These are too few for a pass.", "A lower arrangement may exist. A fragment that is no step's reactant has seldom had such a start.", "Of 161 random states and tops on covered faces, a search twice as long from another seed found one lower by over 0.1 eV for 29 (18%), by 1.12 eV at most, and only a higher one for 25. It found one for 1 of the 2 that had none.", "In 14 random cases with no spin in the narrower cells, VASP's r²SCAN+rVV10 gave the saddles' heights over their two ends within 0.008 eV of this program's on average (1.0% of their mean size), and 0.04 eV at worst."], "search": "The learned potential PET-MAD relaxed 56 starts, and then 32 changes to the lowest. Another learned potential relaxed the lowest again. DFT relaxed 3 of the proposed structures.", "reaction": "Cl(g) → Cl*", "its_energy_eV": {"covered": {"rev-vdW-DF2": -3.8, "r²SCAN+rVV10": -3.86, "optB88-vdW": -3.75, "RPBE": -3.16, "range": "0.70 eV, 19% of their mean size (0.11 eV without RPBE)", "signs": "agree"}, "clean": {"rev-vdW-DF2": -4.42, "r²SCAN+rVV10": -4.57, "optB88-vdW": -4.37, "RPBE": -3.83}}, "rise_from_the_clean_face_eV": {"rev-vdW-DF2": 0.62, "r²SCAN+rVV10": 0.71, "optB88-vdW": 0.62, "RPBE": 0.67, "range": "0.09 eV, 14% of their mean size (0.09 eV without RPBE)", "signs": "agree"}, "in_rev-vdW-DF2": {"bonded": "Cl to 3 Mo", "bonded_on_the_clean_face": "Cl to 3 Mo", "bonds_to_the_slab_Å": {"Cl1–Mo(s)": [2.47, 2.55, 2.61]}, "bader_charge_e": -0.53, "work_function_eV": {"the_layer_alone": 5.34, "with_it": 5.35}, "wavenumbers_cm-1": "131 163 255", "to_the_nearest_spectators_Å": ["Cl1–N(l) 3.24", "Cl1–N(l) 3.42", "Cl1–N(l) 3.46"], "structure_Å": "Cl1 0.00 0.00 1.88; Mo(s) -1.57 -0.53 -0.07; Mo(s) 0.25 1.82 0.02; Mo(s) 1.17 -0.73 -0.18; N(l) 1.83 2.55 1.06; N(l) -3.04 -1.30 1.04; N(l) -1.37 3.05 0.99"}, "run_times": ["a search for a fragment's layers with the learned potential PET-MAD (86 atoms): 2,232 s on 16 vCPUs (AMD EPYC).", "anneals by molecular dynamics, and relaxations with a learned potential, and not DFT (72 atoms): 93 s on one shared H100.", "relaxations with a learned potential, and not DFT, 2 runs (72 to 73 atoms): 2 s each on one shared H100.", "rev-vdW-DF2 relaxation of a slab in our DFT code, 8 runs (72 to 73 atoms): 46 to 91 s each on 16 vCPUs (AMD EPYC).", "rev-vdW-DF2 single point on a slab in our DFT code, with a search for lower electronic states, 3 runs (72 to 73 atoms): 80 to 356 s each on 16 vCPUs (AMD EPYC, Intel Xeon).", "a search for a fragment's poses with the learned potential PET-MAD (65 atoms): 40 s on 16 vCPUs (AMD EPYC).", "a search for a fragment's poses among spectators with the learned potential PET-MAD (73 atoms): 147 s on 16 vCPUs (Intel Xeon).", "r²SCAN+rVV10 single point on a slab in our DFT code, with a search for lower electronic states, 2 runs (72 to 73 atoms): 114 to 135 s each on 16 vCPUs (AMD EPYC).", "optB88-vdW single point on a slab in our DFT code, with a search for lower electronic states, 2 runs (72 to 73 atoms): 41 to 107 s each on 16 vCPUs (AMD EPYC, Intel Xeon).", "RPBE single point on a slab in our DFT code, with a search for lower electronic states, 2 runs (72 to 73 atoms): 33 to 213 s each on 16 vCPUs (AMD EPYC, Intel Xeon).", "rev-vdW-DF2 force constants of an adsorbate by finite differences in our DFT code (73 atoms): 362 s on 16 vCPUs (Intel Xeon)."]}